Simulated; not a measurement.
{"formula": "Sc6IrSn2", "space_group": "P-62m", "property": "magnetic ground state among collinear orders", "method": {"name": "r²SCAN", "program": "dft", "known_error": "On metals with no moment on V to Ni or in an f shell in our tests, it told rightly whether a magnet has a net moment or is an antiferromagnet in 4 of 7, gave moments to 7 of 18 that have no magnetic order, and made weak magnets' moments several times too large. Its competing phases and elements may have used any of our builds. Put on one zero, their energies agreed within 0.13 meV per atom in nine of ten, but about one magnetic run in fifty ended in another state."}, "notes": ["The moments are spins alone, and a site's is that within a sphere whose radius is about 0.4 of its atom's shortest bond.", "A label such as Sc1 counts that element's sites, in the structure's order.", "The values with spin–orbit coupling rest on a further run, with no atom moved and the spins started along c. All the others leave it out.", "The polarisation is averaged over about 0.1 eV."], "caution": "Some of these results are doubtful; see the notes after them.", "structure": {"cell": {"a": 7.821, "c": 3.836}, "sites": [["Sc", "3f", 0.392, 0, 0], ["Sc", "3g", 0.7588, 0, 0.5], ["Ir", "1a", 0, 0, 0], ["Sn", "2d", "1/3", "2/3", 0.5]], "relaxed_in": "r²SCAN", "starting_structure": "a calculated one from the Alexandria database"}, "values": {"magnetic_order": "ferromagnetic", "kind_of_order_is_decided_in_this_method": true, "net_moment_μB_per_formula_unit": 2.32, "magnetisation_T": 0.13, "site_moments_μB": {"Sc1": 0.27, "Sc2": 0.16, "Ir": 0.05, "Sn": -0.05}, "spin_polarisation_at_fermi_level_percent": 49, "with_spin_orbit": {"sizes_of_spin_moments_μB": {"Sc": {"from": 0.16, "to": 0.28}}, "net_spin_moment_μB_per_formula_unit": 2.42}, "without_it_on_the_same_k_points": {"sizes_of_spin_moments_μB": {"Sc": {"from": 0.16, "to": 0.28}}, "net_spin_moment_μB_per_formula_unit": 2.39}, "list_of_orders": [{"order": "parallel spins", "energy_meV_per_magnetic_atom": 0}, {"order": "spins opposed in all of the Sc1–Sc2 pairs at 7.12 Å (0.2 μB on only 1/3 of the Sc)", "energy_meV_per_magnetic_atom": 14.5}, {"order": "no moments", "energy_meV_per_magnetic_atom": 21}]}, "ground_state": {"method": "r²SCAN", "program": "dft", "energy_above_hull_meV_per_atom": 37}, "notes_on_the_results": {"notes": ["By their coarse meshes of k-points, the list's energies can be several meV off.", "DFT often gives a metal weak moments that the real one lacks, so this one's may not be real.", "This is the lowest state found from seven collinear starts. The list's distances and energies, per Sc, are from rougher runs with fewer k-points, on the structure relaxed from parallel spins. With the two compared states relaxed and with the full k-points, the best other state (spins opposed in all of the Sc2–Sc2 pairs at 5.25 Å) lies 7.7 meV per Sc higher.", "The best other state has relaxed into a structure that differs from the ground state's by a strain of up to 1.9% and shifts of up to 0.13 Å. A start with parallel spins that is relaxed from there reaches no clearly lower form."]}}